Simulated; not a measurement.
{"formula": "C15H16Br2Cl2O4V", "space_group": "P2/c", "property": "Bader charges", "method": {"name": "r²SCAN+rVV10, with Bader's analysis of the density", "program": "our DFT code", "known_error": "In our tests on over 100 crystals, our DFT code's and VASP's mean charges of an element differed by 0.01 e in the median, and by about 0.3 e at most, in perchlorates, where our DFT code's match a calculation with all the electrons."}, "notes": ["Sites are numbered by element in the order of the structure's list, and are given only where an element's atoms differ by 0.05 e or more.", "A Bader charge is not an oxidation state: in a salt it's usually smaller, and in an alloy it also counts how the atoms share the space.", "Our own script averages the atoms' charges, and gives any maximum of the density on a bond between two like atoms of a non-metal or metalloid to those atoms.", "The remaining notes are on the crystal's structure and ground state.", "Without a U, the gap in r²SCAN+rVV10 of a compound with moments on an open d shell can be several times too narrow.", "r²SCAN+rVV10 can choose the wrong magnetic order, or give one to a crystal that really has none."], "caution": "The crystal's structure or ground state is in some doubt; see the notes after the results.", "values": {"mean_charges_e": {"V": 1.57, "H": 0.11, "C": 0.2, "O": -1.19, "Br": -0.57, "Cl": -0.25}, "charges_of_unlike_sites_e": {"H1": 0.14, "H2": 0.14, "H3": 0.13, "H4": 0.13, "H5": 0.05, "H6": 0.08, "H7": 0.06, "H8": 0.16, "C1": 0.19, "C2": -0.15, "C3": -0.16, "C4": -0.14, "C5": -0.12, "C6": -0.11, "C7": 1.68, "C8": 0.42, "O1": -1.15, "O2": -1.23}, "mean_basin_volumes_Å3": {"V": 9.2, "H": 5.8, "C": 8.9, "O": 15.9, "Br": 34.0, "Cl": 29.5}}, "structure": {"cell": {"a": 10.587, "b": 6.886, "c": 11.921, "beta": 99.54}, "sites": [["V", "2e", 0, 0.0583, 0.25], ["H", "4g", 0.0767, 0.3419, 0.6857], ["H", "4g", 0.1381, 0.243, 0.9069], ["H", "4g", 0.1378, 0.0451, 0.5608], ["H", "4g", 0.2539, 0.1065, 0.4164], ["H", "4g", 0.2968, 0.4181, 0.5744], ["H", "4g", 0.3366, 0.4383, 0.9612], ["H", "4g", 0.4446, 0.4495, 0.0943], ["H", "4g", 0.415, 0.3188, 0.7497], ["C", "2f", 0.5, 0.7698, 0.25], ["C", "4g", 0.1212, 0.2073, 0.718], ["C", "4g", 0.1546, 0.1559, 0.8353], ["C", "4g", 0.1547, 0.0527, 0.6523], ["C", "4g", 0.2132, 0.0932, 0.2285], ["C", "4g", 0.2142, 0.0268, 0.341], ["C", "4g", 0.2747, 0.2736, 0.1995], ["C", "4g", 0.3445, 0.45, 0.053], ["O", "4g", 0.2806, 0.2823, 0.0887], ["O", "4g", 0.3191, 0.3952, 0.2689], ["Br", "4g", 0.0275, 0.3259, 0.3987], ["Cl", "4g", 0.4777, 0.0859, 0.6245]], "relaxed_in": "r²SCAN+rVV10", "starting_structure": "a measured one from the Crystallography Open Database"}, "ground_state": {"method": "r²SCAN+rVV10", "program": "our DFT code", "energy_above_hull_meV_per_atom": 239, "magnetic_order": "antiferromagnetic", "kind_of_order_is_decided_in_this_method": false}, "notes_on_the_results": {"notes": ["The remaining notes are on the crystal's structure and ground state.", "The magnetic order is undecided, since the lowest states are too close to rank with confidence.", "The gap depends on the order: in r²SCAN+rVV10 and on the same k-points, another state, with a net moment of 1.0 μB per formula unit, has a gap that is 0.08 eV narrower."]}, "run_times": {"this_property": ["Our DFT code, r²SCAN+rVV10 single point with Bader charges (80 atoms, 48 k-points, spin-polarised): 2.1 min on 16 vCPUs (AMD EPYC)."]}}